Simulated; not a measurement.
{"property": "adsorption energy", "adsorbate": "InCl3", "adsorbate_name": "indium trichloride", "adsorbate_formula": "Cl3In", "surface": "bare monoclinic HfO₂(-111)", "series": ["Adsorption of the compounds MCl3 on bare monoclinic HfO₂(-111), changing the central atom M", "Adsorption of InCl3 on bare oxides, changing the oxide", "Adsorption of InCl3 on monoclinic HfO₂(-111), changing how the surface is ended"], "definition": "The energy of the slab with one adsorbate, less those of the relaxed clean slab and the free adsorbate, so that a negative one means binding. It has no zero-point, thermal or spin–orbit term.", "method": "Plane-wave PAW DFT, with a dipole correction and Gaussian smearing of 0.01 eV, extrapolated to none. r²SCAN+rVV10 relaxed the slabs at a cutoff of 570 eV with the Γ point. rev-vdW-DF2, RPBE-D3, HSE06-D3 and ωB97M-V are self-consistent single points on those structures, at 510 eV (570 for ωB97M-V). D3 is the dftd3 library's, with zero damping for RPBE and Becke–Johnson damping for HSE06. The free adsorbate is in a box, at Γ. The DFT code's cutoffs are the middle of a smooth edge, and its single points have its search for lower electronic states. The slab's runs have no spin, and that with the adsorbate was tested for a magnetic state.", "slab": "The slab was cut from the bulk crystal, with 3 trilayers, of which the lowest is held. Its back is bare and relaxed. Its cell has 72 O and 36 Hf, and one adsorbate on one side, which is 0.76 per nm².", "search": "The learned potential PET-MAD with D3 and another learned potential proposed poses from 208 starts and 48 further moves. DFT took a few steps in 10 trials, and went on to relax 4. The search was for the whole molecule, and didn't look for its reactions, whose products may lie much lower. Starts were put in contact, so a barrier may lie between the gas and a structure here.", "known_errors": "Against 25 measured energies of small molecules on bare MgO, TiO₂ and ZnO, r²SCAN+rVV10 passed our check. It missed them by 0.12 eV on average (20% of their mean), always binding too strongly, and changes between like cases by 0.08 eV (23%). The other methods' errors in the energies were 9% in rev-vdW-DF2, 17% in RPBE-D3, 24% in HSE06-D3 and 19% in ωB97M-V. None of those adsorbates had Cl or In, so this case counts as unchecked. In 76 adsorptions of molecules on silicon and, less often, its oxide and nitride, mostly weak ones, the mean differences from our values corrected to CCSD(T) were 8% (0.05 eV) for r²SCAN+rVV10, 10% for rev-vdW-DF2, 12% for ωB97M-V, 15% for RPBE-D3 and 17% for HSE06-D3. In 70 random cases, two searches that were at least as thorough as this one differed by over 0.05 eV in five (by up to 1.2 eV, or about 50%), and in a sixth only one of them found a minimum with the molecule whole. So a lower structure is missed in a few per cent or more. In 25 cases, 1.3 to 2 times the area moved the energy by 0.02 eV on average (1%), and 0.19 at most. In 27 cases on nine crystalline faces, a slab half as thick again moved it by 0.01 eV on average (1%) and 0.08 at most, but on rutile TiO₂(110) the thickness moved it by up to 0.3 eV (12%).", "notes": ["The energies count from a single molecule, but its vapour can be largely dimers or larger clusters, from which it would bind less strongly."], "adsorption_energy_eV": {"r²SCAN+rVV10": -3.06, "rev-vdW-DF2": -2.54, "RPBE-D3": -2.25, "HSE06-D3": -3.16, "ωB97M-V": -3.15}, "agreement": "The 5 functionals agree on the sign. They span 0.91 eV, or 30% of r²SCAN+rVV10's value.", "log10_of_the_desorption_rate_per_s": {"about": "Only an estimate, which takes the binding energy for the barrier. Its prefactor of 1e16 per second is assumed, and could be off by two or three powers of ten. Each 0.1 eV of error in the energy is about another, and r²SCAN+rVV10 mostly binds too strongly, so the true rate is probably higher, and may lie outside the range. A reaction may come first.", "150 °C": {"r²SCAN+rVV10": -20, "range_over_the_functionals": [-22, -11]}, "300 °C": {"r²SCAN+rVV10": -11, "range_over_the_functionals": [-12, -4]}}, "in_r²SCAN+rVV10": {"geometry": {"about": "A bond here is a distance within 0.4 Å of the sum of two covalent radii, or 0.3 Å with H.", "binding": "2 of its Cl are each bonded to 1 Hf of the surface; its In is bonded to 1 O of the surface.", "bonds_to_the_surface": {"adsorbate Cl (which had bonds to 1 In) to surface Hf (which had bonds to 6 O)": {"ang": [2.7, 2.81], "bond_index_ICOBI": [0.36, 0.31]}, "adsorbate In (which had bonds to 3 Cl) to surface O (which had bonds to 2 Hf)": {"ang": [2.04], "bond_index_ICOBI": [0.59]}}, "height_of_its_lowest_Cl_over_the_outermost_O_ang": 1.17, "its_most_changed_bonds_free_and_adsorbed_ang": {"In–Cl": [[2.298, 2.468], [2.298, 2.411], [2.298, 2.314]]}, "angles_free_and_adsorbed_deg": {"at its bonded In": [[120.0, 120.0, 120.0], [93.8, 112.6, 114.1]]}, "largest_move_in_the_slab_but_for_H_ang": {"O": 0.24}, "shortest_distance_to_its_periodic_images_ang": 8.36}, "parts_of_the_energy_eV": {"straining_the_slab": 1.13, "straining_the_adsorbate": 1.0, "joining_the_two_in_those_shapes": -5.19}, "rVV10's_term_within_the_whole_eV": -0.51, "bader_charges_e": {"net_on_the_adsorbate's_atoms": -0.1, "at_its_closest_bonds_before_and_after": {"adsorbate In (which had bonds to 3 Cl)": [1.62, 1.74], "surface O (which had bonds to 2 Hf)": [-1.25, -1.31], "adsorbate Cl (which had bonds to 1 In)": [-0.54, -0.61], "surface Hf (which had bonds to 6 O)": [2.69, 2.71]}}, "dipole_of_the_free_adsorbate_debye": 0.0, "shift_of_the_vacuum_level_on_adsorption_eV": 0.58, "vibrations": {"about": "Harmonic and unscaled. The slab is fixed but for atoms bonded to the adsorbate (unless 6.5 or more times as heavy as their partner), so some modes are partly the slab's. The zero-point change is with all of it fixed. The adsorbed list has only modes with over 12% of their kinetic energy on the adsorbate, so it may lack the In–O stretching against the surface, in which mostly the slab's lighter atom moves. Modes against the surface are rough, and those under 100 cm⁻¹ aren't listed.", "free_per_cm": [392, 392, 344], "adsorbed_per_cm": [372, 309, 282, 202, 168, 164, 154, 151, 132, 118], "change_of_zero_point_energy_on_adsorption_eV": 0.03}, "other_relaxed_structures": [{"binding": "Its In is bonded to 1 O of the surface; 2 of its Cl are each bonded to 1 Hf of the surface.", "closest_bonds": ["adsorbate In (which had bonds to 3 Cl) to surface O (which had bonds to 2 Hf), 2.04 Å", "adsorbate Cl (which had bonds to 1 In) to surface Hf (which had bonds to 6 O), 2.74 Å"], "energy_from_the_same_zero_eV": -2.99}, {"binding": "2 of its Cl are each bonded to 1 Hf of the surface; its In is bonded to 2 O of the surface.", "closest_bonds": ["adsorbate Cl (which had bonds to 1 In) to surface Hf (which had bonds to 6 O), 2.66 Å", "adsorbate Cl (which had bonds to 1 In) to surface Hf (which had bonds to 6 O), 2.67 Å"], "energy_from_the_same_zero_eV": -2.88}, {"binding": "It is split into Cl2In (bonded to the surface's Hf and O) and Cl (bonded to the surface's Hf). Within the adsorbate 1 In–Cl bond opened.", "energy_from_the_same_zero_eV": -2.79}], "structure": {"about": "In Å, from the slab's nearest atom, with z along the outward normal.", "cell_ang": [[11.87, 0.0, 0.0], [-4.945, 11.033, 0.0], [0.0, 0.0, 30.0]], "adsorbate": ["In -0.03 -1.33 1.55", "Cl 1.60 -3.14 1.14", "Cl 0.33 -0.25 3.57", "Cl -1.92 -2.82 1.56"], "nearest_atoms_of_the_slab": ["O 0.00 0.00 0.00", "Hf -2.15 -2.98 -1.13", "Hf 1.03 -4.17 -1.41", "O 3.02 -4.67 -0.77", "O -0.15 -2.35 -1.30", "O -2.72 -0.80 -0.61", "O -3.35 -4.57 -0.54", "O 2.93 -0.78 -0.53", "Hf 4.10 -2.72 -0.92", "O -0.90 -4.71 -1.02", "O 2.23 -2.60 -2.18", "Hf 1.16 -0.77 -1.62", "Hf -1.58 0.98 -1.01"]}}, "orbital_levels_from_the_vacuum_eV": {"about": "A thin slab's edges differ from a thick crystal's, and may be those of either face. An empty level within 1.2 eV of the vacuum is left out.", "r²SCAN+rVV10": {"clean_slab_over_the_whole_zone": {"highest_filled": -6.84, "lowest_empty": -2.36}, "free_adsorbate": {"highest_filled": -8.33, "lowest_empty": -3.54}, "clean_slab_on_the_mesh": {"highest_filled": -6.86, "lowest_empty": -2.3}, "with_the_adsorbate_on_the_mesh": {"highest_filled": -7.44, "lowest_empty": -3.19, "shares_of_those_on_the_adsorbate": [0.0, 0.69]}}, "HSE06": {"clean_slab_over_the_whole_zone": {"highest_filled": -7.52, "lowest_empty": -1.91}, "free_adsorbate": {"highest_filled": -9.03, "lowest_empty": -3.3}, "with_the_adsorbate_on_the_mesh": {"highest_filled": -8.14, "lowest_empty": -2.87, "shares_of_those_on_the_adsorbate": [0.0, 0.7]}}}, "runs_below": "They are those on the slab with its adsorbate, and any that ran out of memory. The references' had like inputs, and are left out with their warnings. The first steps were stopped after six on purpose, which the DFT code can call a failure.", "run_times": ["relaxations with a learned potential, and not DFT (112 atoms): 24 s on one shared H100.", "search for poses with the learned potential PET-MAD-S 1.6.0 and D3 (112 atoms): 1,302 s on 16 vCPUs (AMD EPYC).", "r²SCAN+rVV10 first steps from several poses in the DFT code, 3 runs (112 atoms): 301 to 1,090 s each on 8 vCPUs (AMD EPYC, Intel Xeon).", "r²SCAN+rVV10 relaxation, 3 runs (112 atoms): 52 to 108 s each on 8 vCPUs (AMD EPYC).", "r²SCAN+rVV10 forces at displaced structures, for vibrations, in the DFT code (112 atoms): 1,398 s on 8 vCPUs (AMD EPYC).", "r²SCAN+rVV10 single point, 4 runs (112 atoms): 354 to 807 s each on 8 vCPUs (AMD EPYC, Intel Xeon).", "rev-vdW-DF2 and RPBE single points (112 atoms): 104 s on 8 vCPUs (Intel Xeon).", "HSE06 single point (112 atoms): 696 s on 8 vCPUs (AMD EPYC).", "run in the DFT code that needed more memory: 1,765 s on 8 vCPUs (Intel Xeon).", "ωB97M-V single point (112 atoms): 5,883 s on 16 vCPUs (Intel Xeon)."]}